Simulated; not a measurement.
{"formula": "Sc2NiRh", "space_group": "P4/mmm", "property": "orbital make-up of the electronic states", "method": {"name": "r²SCAN, with Löwdin's projections of the states", "program": "our DFT code", "known_error": "In our tests on 61 crystals, our DFT code and VASP agreed within 0.05 eV on a centre and 1 point on a share nine times in ten, but another choice of orbitals often changes a share by 10 to 60% of itself, and typically moves a centre by 0.1 eV, or by 0.3 for an early metal's d and 0.7 for a metal's p."}, "notes": ["Our DFT code projects the states on free atoms' orbitals, made orthogonal by Löwdin's method, and our own script averages over energy, so counts and shares are approximate.", "A shell's centre is the mean energy of the middle 80% of its filled states, over all its element's atoms, and its marks are the means around their 10% and 90% points. Its count includes its share of the bonds, so a formally empty shell has one too.", "Energies are from the Fermi level, and states are counted down to −12 eV, or −17 for Sc 3d. A shell may have gaps between its marks, so its centre is a mean and needn't be a level. Weight in a distant band can pull a mark far out, and the centre too.", "Densities of states are of both spins, and are converged to about 5%, except beside narrow peaks and in dips. Those at the Fermi level are averaged over about 0.1 eV, so beside a steep edge they take in its tail.", "The rest of the states lies in shells that aren't named, such as most elements' outer s, or in no orbital, as between the atoms. Most metals' empty p shells aren't projected on, so their neighbours' counts and shares take in part of that weight.", "The d shell of Sc is wide enough to take in part of the neighbours' states, so its weight in the filled states and at the Fermi level can be too high."], "values": {"filled_shells": {"Sc 3d": {"electrons_per_atom": 1.9, "centre_eV": -2.45, "lower_mark_eV": -4.0, "upper_mark_eV": -0.6}, "Ni 3d": {"electrons_per_atom": 8.9, "centre_eV": -2.12, "lower_mark_eV": -2.9, "upper_mark_eV": -1.3}, "Rh 4d": {"electrons_per_atom": 8.4, "centre_eV": -2.92, "lower_mark_eV": -4.0, "upper_mark_eV": -1.7}}, "states_at_the_fermi_level_per_eV_per_atom": 0.51, "mean_states_per_eV_per_atom_in_ranges_from_the_fermi_level": {"−1.5 to 0 eV": 0.51, "−0.3 to 0 eV": 0.54, "0 to 0.3 eV": 0.54, "0 to 1.5 eV": 0.83}, "shares_at_the_fermi_level_percent": {"Sc 3d": 39, "Ni 3d": 22, "Rh 4d": 13, "the rest": 26}, "states_at_the_fermi_level_per_eV_per_atom_of_its_element": {"Sc 3d": 0.4, "Ni 3d": 0.45, "Rh 4d": 0.26}}, "structure": {"cell": {"a": 3.167, "c": 6.415}, "sites": [["Sc", "2g", 0, 0, 0.2451], ["Ni", "1c", 0.5, 0.5, 0], ["Rh", "1d", 0.5, 0.5, 0.5]], "relaxed_in": "r²SCAN", "starting_structure": "a calculated one from the Alexandria database"}, "ground_state": {"method": "r²SCAN", "program": "our DFT code", "energy_above_hull_meV_per_atom": 10, "magnetic_order": "none"}, "notes_on_the_results": {"notes": ["Within 1.5 eV of the Fermi level the density of states, per eV and atom and averaged over about 0.1 eV, is highest (1.20) at the upper end of that range. Within 1.5 eV of the Fermi level it is lowest (0.35) at −0.55 eV."]}, "run_times": {"this_property": ["Our DFT code, r²SCAN single point with density of states (4 atoms, 726 k-points, 4,410-point k-mesh for the density of states): 23 s on 4 vCPUs (AMD EPYC)."]}}